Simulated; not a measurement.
{"formula": "C4H8ErNO8", "space_group": "P2_1", "property": "band gap under pressure", "method": {"name": "r²SCAN+rVV10, from cells of slightly less and more volume with the shape and atoms relaxed, at 0 K", "program": "our DFT code", "known_error": "In our tests of r²SCAN on nine mostly stiff crystals without moments, the gap's dE/d ln V was on average 1.0 eV from the measured one and its dE/dP 7 meV per GPa, though a soft crystal's error per GPa can be many times that; none of those tests used our PAW files with 4f in the core."}, "notes": ["The remaining notes are on the crystal's structure and ground state.", "Er is calculated as trivalent, with its 4f electrons held in the core, so their moment and levels are left out. Its PAW file is pslibrary's, regenerated with an added f projector that was set by agreement with VASP.", "The gap in r²SCAN+rVV10 is usually too narrow, but the 4f levels that are left out, above all Pr's and Tb's, can really lie inside a wide gap, and make the real one narrower still."], "caution": "Some of these results are doubtful; see the notes after them.", "values": {"gap_slope_with_pressure_meV_per_GPa": null, "gap_slope_with_log_volume_eV": null, "least_direct_gap_slope_with_log_volume_eV": null, "hydrostatic_bulk_modulus_GPa": 35.8}, "structure": {"cell": {"a": 6.482, "b": 7.34, "c": 8.619, "beta": 92.83}, "sites": [["N", "2a", 0.0646, -0.0026, 0.1662], ["H", "2a", 0.0535, 0.8571, 0.1561], ["H", "2a", 0.078, 0.5541, 0.8524], ["H", "2a", 0.1051, 0.7851, 0.4298], ["H", "2a", 0.1085, 0.031, 0.2802], ["H", "2a", 0.1679, 0.0534, 0.0915], ["H", "2a", 0.2039, 0.3993, 0.2523], ["H", "2a", 0.4437, 0.6056, 0.6317], ["H", "2a", 0.515, 0.9106, 0.0761], ["Er", "2a", 0.3057, 0.0514, 0.7125], ["C", "2a", 0.0377, 0.7331, 0.5352], ["C", "2a", 0.1918, 0.5458, 0.2269], ["C", "2a", 0.4275, 0.4624, 0.5952], ["C", "2a", 0.463, 0.3017, 0.0091], ["O", "2a", 0.0145, 0.6088, 0.188], ["O", "2a", 0.1036, 0.115, 0.4797], ["O", "2a", 0.1081, 0.7926, 0.6632], ["O", "2a", 0.3162, 0.3617, 0.6748], ["O", "2a", 0.3504, 0.6419, 0.2379], ["O", "2a", 0.341, 0.1742, 0.9682], ["O", "2a", 0.4427, 0.8129, 0.8608], ["O", "2a", 0.4799, 0.911, 0.5219]], "relaxed_in": "r²SCAN+rVV10", "starting_structure": "a measured one from the Crystallography Open Database"}, "ground_state": {"method": "r²SCAN+rVV10", "program": "our DFT code", "energy_above_hull_meV_per_atom": 111, "band_gap_eV": 4.91, "magnetic_order_without_4f_moments": "none"}, "notes_on_the_results": {"notes": ["With 2% less and more volume (steps of 0.02 in ln V), and the shape and atoms relaxed, the pressure changes by +0.75 and −0.68 GPa, which is a bulk modulus of 35.8 GPa. Each 1% of volume changes a by 0.22%, b by 0.50% and c by 0.31%, and the angles too.", "The r²SCAN+rVV10 gap changes by −65 meV when squeezed and by +78 meV when stretched. Those make no single slope. The squeezed side alone gives a dE/d ln V of 3.25 eV and the stretched side 3.90, and neither counts as a result.", "The least direct gap changes by −65 meV when squeezed and by +78 meV when stretched. Those make no single slope. The squeezed side alone gives a dE/d ln V of 3.25 eV and the stretched side 3.90, and neither counts as a result."]}, "run_times": {"this_property": ["Our DFT code, r²SCAN+rVV10 relaxation in a fixed cell, 7 runs (44 atoms, 96 k-points): from 28 s (1 step) to 89 s (7 steps) on 16 vCPUs (AMD EPYC), summing to 7.4 min.", "Our DFT code, r²SCAN+rVV10 single point with band energies, 3 runs (44 atoms, 24 k-points): from 15 s to 20 s (both of those: bands at 38 k-points) on 16 vCPUs (AMD EPYC), summing to 53 s.", "Together these used 2.2 vCPU-hours."]}}